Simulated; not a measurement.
{"formula": "BiScTe3", "space_group": "R3m", "property": "point defect", "of": {"defect": "Sc vacancy"}, "method": {"name": "r²SCAN+rVV10 supercell at one k-point, searched from several starting structures in PBEsol, corrected for its size, and set against HSE06's band edges", "program": "VASP 6.6.1, with our DFT code for the band edges and the permittivity, and pydefect 0.10.1 for the correction", "known_error": "This sort of defect wasn't checked systematically, but donors' levels deeper than 0.1 eV were 0.4 eV from measured ones on average, and anion vacancies' 0.6 eV; formation energies were 0.5 eV off for Schottky and Frenkel pairs, nearly all in halides, and a like calculation of neutral oxygen vacancies was 0.8 eV off."}, "notes": ["Charges from +3 to −3 were calculated, in a supercell of 50 atoms whose images lie 11.2 Å apart. There, at one mean-value k-point, away from Γ, VASP relaxed 30 defect structures with PBEsol, and then, with r²SCAN+rVV10, the best at each charge that the defect held. A relaxation stops, often at its first step in the second functional, once it is predicted to gain under 4 meV more in the first or 8 meV in the second, and that gain is counted. One that runs out of steps may have up to 50 meV left. The size correction (after Kumagai and Oba) uses a static permittivity of 17 to 43 by axis.", "At a charge of −1 or above, the vacancy's holes can bond the anions around it in many ways. So further starting structures brought those anions together, or moved one towards the empty site. The most promising new structures, if any, were also relaxed in r²SCAN+rVV10, and count where it finds them clearly lower. A still lower one isn't ruled out.", "The remaining notes are on the crystal's structure and ground state.", "Without spin–orbit coupling, the gap in r²SCAN+rVV10 of a compound of Pb, Bi or Po can be far wider than the real one, as it is in PbTe and Bi₂Te₃.", "With spin–orbit coupling a gap in r²SCAN+rVV10 is usually too narrow, so it needn't be nearer the real one than the gap without."], "caution": "Some of these results are doubtful; see the notes after them.", "values": {"host_band_gap_eV": 1.29, "stable_charges": [1, -3], "further_charges_may_be_stable": true, "transition_levels": [{"charges": "+1/-3", "above_valence_band_eV": 0.13, "below_conduction_band_eV": 1.16}], "formation_energy_with_fermi_level_at_valence_band_top_eV": {"+2": 1.88, "+1": 1.46, "-3": 1.97}, "formation_energy_with_fermi_level_in_mid_gap_eV": 0.04, "growth_for_these_energies": {"favours_the_defect": "most", "chemical_potentials_from_elements_at_0_K_eV": {"Sc": -3.6}, "in_equilibrium_with": ["the phases into which the crystal would decompose, in its place", "elemental Te", "solid Sc₂Te₃ from the Materials Project"]}, "opposite_growth": {"chemical_potentials_from_elements_at_0_K_eV": {"Sc": -2.97}, "in_equilibrium_with": ["the phases into which the crystal would decompose, in its place", "solid Bi₂Te₃ from the Materials Project", "solid Sc₂Te₃ from the Materials Project", "solid Bi₄Te₃ from the Materials Project"], "adds_to_formation_energy_eV": 0.63}}, "structure": {"cell": {"a": 4.248, "c": 30.965}, "sites": [["Bi", "3a", 0, 0, 0], ["Sc", "3a", 0, 0, 0.2038], ["Te", "3a", 0, 0, 0.3895], ["Te", "3a", 0, 0, 0.5946], ["Te", "3a", 0, 0, 0.8221]], "relaxed_in": "r²SCAN+rVV10", "starting_structure": "a calculated one, made by putting other elements into a structure from the Materials Project or the Crystallography Open Database and relaxing it with the learned potential PET-OMat"}, "ground_state": {"method": "r²SCAN+rVV10", "program": "our DFT code", "energy_above_hull_meV_per_atom": 23, "magnetic_order": "none"}, "notes_on_the_results": {"notes": ["Aligned by the mean electrostatic potential, HSE06's valence-band top lies 0.11 eV below r²SCAN+rVV10's, and its conduction-band bottom 0.17 eV above r²SCAN+rVV10's, whose gap is 1.01 eV with the supercell's settings. Spin–orbit coupling is left out, and may narrow that gap by up to about 1 eV. Unless it is said below, a deep level stays put while those edges move, so its depth changes by that edge's shift.", "The level (+1/−3) takes more than one electron at once (negative U), and there the charge 0 lies 0.27 eV higher by a hydrogen-like estimate, −1 lies 0.15 eV higher by a hydrogen-like estimate and −2 lies 0.06 eV higher by a hydrogen-like estimate.", "At a charge of −3, its 6 nearest Te (at first 2.87 to 3.03 Å away) move about 0.05 Å outwards. At a charge of +1, one Te atom nearby moves 2.4 Å, into the empty site, and then has 4 Te at 2.83 to 3.29 Å.", "At a charge of −1 it or the atoms near it can rearrange, but the best such structure that was found misses being stable by 0.32 eV where it comes nearest: its 6 nearest Te (at first 2.87 to 3.03 Å away) move by up to 0.2 Å outwards and 0.6 Å inwards, and two Te have formed a bond of 2.84 Å.", "These energies put the crystal 23 meV per atom above its competing phases of other formulas, which is within the functional's error, so it is taken as level with them, which narrows the chemical potentials' range or fixes them.", "With the Fermi level at the conduction-band bottom, Bi on Sc's site and a distant vacancy of Bi together cost 0.8 eV less, so there this vacancy may turn into such a pair.", "With the Fermi level at the valence-band top, the formation energy is 2.46 eV at a charge of +3. By these runs that charge is never stable, and in a larger cell the defect may not keep it.", "With the Fermi level less than 0.63 eV below the conduction-band bottom its energy is below zero, so it would form until it had pushed the Fermi level back.", "At a charge of +1 it has in effect become Te on Sc's site beside a vacancy of Te. No barrier to that change was calculated, so a plain vacancy may persist, with other levels. Only the nearest neighbours are listed, so longer bonds may be left out."]}, "run_times": {"this_property": ["Our DFT code, r²SCAN single point, 2 runs (5 atoms): 5 s (64 k-points) and 17 s (338 k-points) on 4 vCPUs (Intel Xeon).", "Our DFT code, r²SCAN single point with band energies, 5 runs (5 atoms): from 4 s (121 k-points, bands at 4 k-points) to 8 s (64 k-points, bands at 49 k-points) on 4 vCPUs, summing to 30 s.", "Our DFT code, HSE06 single point with band energies (5 atoms, 100 k-points, bands at 3 k-points): 93 s on 16 vCPUs (AMD EPYC).", "Our DFT code, r²SCAN DFPT Γ-point phonons, permittivity and Born charges with their ground state (5 atoms, 169 k-points, further k-points of its own for the field's response): 38 s on 16 vCPUs (AMD EPYC).", "pydefect, finite-size charge corrections, 38 runs: 2 to 3 s each on 4 vCPUs, summing to 97 s.", "Its runs, timed or not, include those on the perfect crystal, and any on an element, but not those behind its hull of competing phases."]}}